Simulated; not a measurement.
{"formula": "TlVO(SO4)2", "space_group": "P2_12_12_1", "property": "point defect", "of": {"defect": "Pb on Tl's site"}, "method": {"name": "r²SCAN supercell at one k-point, searched from several starting structures in PBEsol, corrected for its size, and set against HSE06's band edges", "program": "VASP 6.6.1, with our DFT code for the band edges and the permittivity, and pydefect 0.10.1 for the correction"}, "notes": ["Charges from +1 to −1 were calculated, in a supercell of 104 atoms whose images lie 9.9 Å apart. There, at one mean-value k-point, away from Γ, VASP relaxed eleven defect structures with PBEsol, and then, with r²SCAN, the best at each charge that the defect held. A relaxation stops, often at its first step in the second functional, once it is predicted to gain under 4 meV more in the first or 8 meV in the second, and that gain is counted. One that runs out of steps may have up to 50 meV left. The size correction (after Kumagai and Oba) uses a static permittivity of 7.6 to 19.0 by axis.", "Only the nearest neighbours are listed, so longer bonds may be left out.", "The remaining notes are on the crystal's structure and ground state.", "The gap in r²SCAN is typically 20 to 30% too narrow, by our tests."], "caution": "Some of these results are doubtful; see the notes after them.", "values": {"stable_charges": null, "transition_levels": null, "formation_energy_with_fermi_level_at_valence_band_top_eV": null, "formation_energy_with_fermi_level_in_mid_gap_eV": null}, "structure": {"cell": {"a": 4.945, "b": 8.846, "c": 16.95}, "sites": [["Tl", "4a", 0.2254, 0.0865, 0.4446], ["V", "4a", 0.2471, 0.1692, 0.1918], ["S", "4a", 0.2436, 0.3755, 0.9255], ["S", "4a", 0.2467, 0.7706, 0.1991], ["O", "4a", 0.0214, 0.1928, 0.2855], ["O", "4a", 0.026, 0.9156, 0.6116], ["O", "4a", 0.0463, 0.3327, 0.7383], ["O", "4a", 0.0533, 0.5866, 0.3601], ["O", "4a", 0.2079, 0.2327, 0.6151], ["O", "4a", 0.2138, 0.5176, 0.4889], ["O", "4a", 0.2437, 0.336, 0.163], ["O", "4a", 0.2409, 0.7821, 0.445], ["O", "4a", 0.2459, 0.0828, 0.7371]], "relaxed_in": "r²SCAN", "starting_structure": "a calculated one from the Materials Cloud three-dimensional crystals database, as copied in the data set Massive Atomic Diversity"}, "ground_state": {"method": "r²SCAN", "program": "our DFT code", "energy_above_hull_meV_per_atom": 0, "magnetic_order": "none"}, "notes_on_the_results": {"notes": ["The band edges are HSE06's, by our DFT code, 2.7 eV apart. Aligned by the mean electrostatic potential, HSE06's valence-band top lies 0.46 eV below r²SCAN's, and its conduction-band bottom 0.53 eV above r²SCAN's, whose gap is 1.73 eV with the supercell's settings. These values leave out spin–orbit coupling, which hardly changes the ground state's gap. Unless it is said below, a deep level stays put while those edges move, so its depth changes by that edge's shift.", "The defect's levels aren't settled, since at a charge of −1 a run didn't finish or didn't settle.", "The study goes on without counting those runs of the defect, so none of the numbers below is settled. That leaves no calculated state at a charge of −1, though one there may be stable. It may lie far lower, so any formation energy below may be far too high, and any charge beyond those that were calculated is a guess. As the Fermi level rises through the gap, the defect's charge goes from +1 to 0. (+1/0) lies 1.68 eV above the valence-band top and 1.04 eV below the conduction-band bottom: its electron traps itself on a single V (one with 6 O neighbours). That comes from the closed shell's own orbital, counted from the band edge, which avoids the self-interaction that spreads such a carrier. This level moves with that edge, so HSE06's shift is no part of its depth.", "At a charge of +1, it has 7 O at 2.40 to 2.92 Å, where Tl had 7 O at 2.69 to 3.18 Å (of which 3 O are now 3.52 to 4.24 Å away), and lies 1.2 Å off the site. At a charge of 0 the defect has the trapped electron. 77% of its orbital is on one V, with 6% on another V, 4.9 Å away. The first V's 6 bonds to O, of 1.61 to 2.26 Å, lengthen by between 0.01 and 0.07 Å. Farther out, two Tl at 4.81 to 5.26 Å move most, by 0.16 to 0.20 Å.", "Formation energy, not settled: −0.19 eV with the Fermi level in mid-gap (−1.55 eV at the valence-band top and 0.13 eV at the conduction-band bottom), under the conditions of growth that favour the defect most, with chemical potentials, counted from the elements at 0 K, of −3.59 eV for Pb and −2.32 eV for Tl, in equilibrium with solid PbSO₄ and solid VO(SO₄) from the Materials Project. Where the energy is below zero, the defect would form until it had moved the Fermi level.", "At a charge of 0 the defect can capture a hole from the valence-band top, which frees 1.68 eV. Its luminescence isn't settled, since its levels aren't, so these numbers are only for information. The atoms then move, by 5.4 amu^½ Å in mass-weighted distance, and give 0.71 eV to phonons, so the emission peaks at 0.97 eV. Of that relaxation, 0.27 eV is the correction for the cell's size, mostly for the ions' polarisation beyond it. The motion and its forces are only those within the cell. By the forces that set off that motion, the phonons' mean energy is 87 meV, and so the Huang–Rhys factor is 8.1. That makes the band 0.58 eV wide at half its height in the cold, and 0.61 eV at 300 K. The two states' parabolas cross 0.33 eV up, which is the classical barrier to capture without light. Any error in HSE06's gap passes into these energies.", "At a charge of −1 at least one starting structure didn't settle, or rearranged the whole cell, and is left out. Spin–orbit coupling is left out, and could move a level in the 6p shell of Pb by half an eV or more, though hardly one in its 6s shell. At a charge of −1 the extra electrons spread widely from each of the search's usual starting structures that settled in PBEsol, whose conduction band lies too low. So four distorted starting structures were relaxed again at a k-point where that band lies 0.21 eV higher. None gave a settled structure with those electrons localised in the gap. A DX centre isn't ruled out."], "on_the_method": {"known_error": "Twenty donors' levels were 0.15 eV from measured ones on average, but the seven deeper than 0.1 eV were 0.4 off and the worst 1.4; formation energies were 0.5 eV off for Schottky and Frenkel pairs, nearly all in halides, and a like calculation of neutral oxygen vacancies was 0.8 eV off."}}, "run_times": {"this_property": ["Our DFT code, r²SCAN single point (52 atoms, 12 k-points): 31 s on 4 vCPUs (AMD EPYC).", "Our DFT code, r²SCAN single point (52 atoms, 60 k-points): 28 s on 16 vCPUs (AMD EPYC).", "Our DFT code, HSE06 single point with band energies (52 atoms, 18 k-points, bands at 2 k-points): 5.9 min on 32 vCPUs (AMD EPYC).", "Our DFT code, r²SCAN single point with band energies (52 atoms, 30 k-points, bands at 4 k-points): 21 s on 16 vCPUs (AMD EPYC).", "Our DFT code, r²SCAN DFPT Γ-point phonons, permittivity and Born charges with their ground state (52 atoms, 24 k-points, further k-points of its own for the field's response): 8.4 min on 16 vCPUs (AMD EPYC).", "Our DFT code, r²SCAN DFPT Γ-point phonons with their ground state (52 atoms, 80 k-points): 15 min on 16 vCPUs (AMD EPYC).", "pydefect, finite-size charge corrections, 20 runs: 2 to 4 s each on 4 vCPUs, summing to 51 s.", "Its runs, timed or not, include those on the perfect crystal, and any on an element, but not those behind its hull of competing phases."]}}